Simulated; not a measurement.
{"formula": "Hf5Ti2In5", "space_group": "C2/m", "property": "relaxed structure and formation energy", "method": {"name": "r²SCAN", "program": "dft", "known_error": "On alloys and other crystals with few anions or none in our tests, it missed measured formation enthalpies by 0.05 eV per atom and volumes by 1.5% on average. Its competing phases and elements may have used any of our builds. Put on one zero, their energies agreed within 0.13 meV per atom in nine of ten, but about one magnetic run in fifty ended in another state."}, "notes": ["A learned potential took the relaxation's first steps, and DFT finished it. No distortion of lower symmetry was looked for, except any that an order of spins or orbitals brings, so the crystal may be unstable against one.", "The values with spin–orbit coupling rest on a further run, with no atom moved and the spins started along c. All the others leave it out.", "The hull is built from a list of measured and predicted phases of these elements, in the same method. Most of those were relaxed by a learned potential and then loosely by DFT, which in a few left the potential's cell as it was.", "In our tests the cohesive energies of 22 transition metals missed by 0.4 eV per atom on average, and a compound carries its elements' errors in proportion.", "The states at the Fermi level are averaged over about 0.1 eV.", "A label such as Hf1 counts that element's sites, in the structure's order.", "The formation energy is relative to hcp Hf, ω-Ti (lower in r²SCAN than its usual form) and tetragonal In.", "Our list of phases has no other structure of this formula, so none was compared."], "caution": "Some of these results are doubtful; see the notes after them.", "values": {"formation_energy_eV_per_atom": -0.195, "energy_above_hull_meV_per_atom": 51, "cohesive_energy_eV_per_atom": 4.63, "band_gap_eV": 0.0, "states_at_fermi_level_per_eV_per_atom": 0.48, "unenhanced_sommerfeld_coefficient_mJ_per_K2_per_mol_of_atoms": 1.13, "density_g_per_cm3": 10.27, "volume_Å3_per_atom": 21.04, "magnetic_order": "antiferromagnetic", "kind_of_order_is_decided_in_this_method": true, "net_moment_μB_per_formula_unit": 0.0, "formation_energy_with_spin_orbit_eV_per_atom": -0.199, "band_gap_with_spin_orbit_eV": 0.0, "states_at_fermi_level_with_spin_orbit_per_eV_per_atom": 0.49, "dimensions_of_bonding": 3, "is_polar": false, "nearest_neighbours_Å": {"Ti–In": 2.88, "Hf–Ti": 2.97, "Hf–In": 3.05}, "neighbours": {"Hf1": "8 In (4 at 3.07 and 4 at 3.10 Å) and 4 Hf (2 at 3.25 and 2 at 3.27 Å) [cuboctahedron]", "Hf2": "1 Ti at 2.99 Å, 7 Hf at 3.02 to 3.60 Å and 4 In (2 at 3.06 and 2 at 3.11 Å)", "Hf3": "2 Ti at 2.97 Å, 5 In (2 at 3.05, 2 at 3.09 and 1 at 3.39 Å) and 6 Hf at 3.09 to 3.60 Å", "Ti": "6 In (2 at 2.88, 2 at 2.95 and 2 at 3.09 Å), 3 Hf (2 at 2.97 and 1 at 2.99 Å) and 2 Ti at 3.27 Å", "In1": "4 Ti at 2.95 Å, 4 Hf at 3.06 Å and 4 In (2 at 3.17 and 2 at 3.27 Å) [cuboctahedron]", "In2": "2 Ti at 2.88 Å, 5 In (2 at 3.04, 2 at 3.27 and 1 at 3.28 Å) and 5 Hf (2 at 3.05, 2 at 3.07 and 1 at 3.39 Å)", "In3": "2 Ti at 3.09 Å, 6 Hf (2 at 3.09, 2 at 3.10 and 2 at 3.11 Å) and 4 In (1 at 3.17, 2 at 3.27 and 1 at 3.28 Å)"}, "lowest_mixture_of_other_formulas": [{"formula": "Hf3Ti2In3", "space_group": "P6_3/mcm", "share_of_atoms": 0.667, "formation_energy_eV_per_atom": -0.24, "structure_is_by_analogy": true}, {"formula": "HfIn", "space_group": "P4/mmm", "share_of_atoms": 0.333, "formation_energy_eV_per_atom": -0.257, "structure_is_by_analogy": true}], "energy_above_that_mixture_meV_per_atom": 51}, "structure": {"cell": {"a": 15.337, "b": 3.268, "c": 11.095, "beta": 114.76}, "sites": [["Hf", "2a", 0, 0, 0], ["Hf", "4i", 0.1735, 0, 0.5179], ["Hf", "4i", 0.2201, 0, 0.2253], ["Ti", "4i", 0.1087, 0, 0.7372], ["In", "2d", 0, 0.5, 0.5], ["In", "4i", 0.3403, 0, 0.0294], ["In", "4i", 0.4387, 0, 0.7397]], "relaxed_in": "r²SCAN", "before_relaxation": {"source": "a calculated one from the Alexandria database", "space_group": "C2/m", "cell": {"a": 15.485, "b": 3.258, "c": 11.105, "beta": 114.14}, "sites": [["Hf", "2a", 0, 0, 0], ["Hf", "4i", 0.1742, 0, 0.519], ["Hf", "4i", 0.2192, 0, 0.2261], ["Ti", "4i", 0.1112, 0, 0.7365], ["In", "2d", 0, 0.5, 0.5], ["In", "4i", 0.3407, 0, 0.0304], ["In", "4i", 0.4412, 0, 0.7401]]}}, "notes_on_the_results": {"notes": ["Only some starts reach its moments, and DFT often gives such a metal moments that the real one lacks, so this one's may not be real."]}, "run_times": {"relaxation_and_ground_state": ["The learned potential PET-MAD, first guess at the structure, which DFT may not use (12 atoms): 16 s on 4 vCPUs (AMD EPYC).", "r²SCAN single point, 2 runs (12 atoms, spin-polarised): 23 s (40 k-points) and 30 s (48 k-points) on 4 vCPUs (AMD EPYC).", "r²SCAN single point, 24 runs: from 9 s (12 atoms, 240 k-points, light settings) to 6.8 min (48 atoms, 60 k-points, spin-polarised, light settings) on 16 vCPUs (AMD EPYC), summing to 24 min.", "r²SCAN relaxation, 6 runs: from 21 s (12 atoms, 144 k-points, 7 steps) to 7.8 min (24 atoms, 216 k-points, spin-polarised, 9 steps) on 16 vCPUs (AMD EPYC), summing to 11 min.", "r²SCAN single point with band energies (24 atoms, 216 k-points, bands at 280 k-points, spin-polarised): 5.3 min on 16 vCPUs (AMD EPYC).", "r²SCAN single point with density of states (24 atoms, 48 k-points, 384-point k-mesh for the density of states, spin-polarised): 2.4 min on 16 vCPUs (Intel Xeon).", "r²SCAN+SOC single point with density of states (24 atoms, 48 k-points, 384-point k-mesh for the density of states): 7.3 min on 16 vCPUs (AMD EPYC).", "Together these used 14 vCPU-hours."]}}